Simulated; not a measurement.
{"kind": "a ferroelectric domain wall in a random alloy", "material": "Ga₀.₇₅₀Sc₀.₂₅₀N", "phase": "wurtzite (P6₃mc), whose non-polar parent has flat hexagonal layers. That phase is assumed, and needn't be the stable one, nor switch in practice", "condition": "on its own relaxed lattice", "wall": "180° wall on (10-10), the zigzag inversion boundary IDB*", "method": "Plane-wave PAW DFT at 0 K, with no applied field and no zero-point energy, in the DFT code, whose builds are named with the runs below. The main method is r²SCAN+rVV10, on whose forces the structures were relaxed. The periodic cell has 216 sites and two walls, and is 25 Å long. It holds one random arrangement (number 2), with the guests spread evenly over the planes, and its lattice is the single domain's, relaxed in the host's shape. The wall's energy is the mean of four walls, from two cells in which the domains have changed places, so that the alloy's local preference for either domain cancels. One wall was then put at four places, 2.8 Å apart, which climbing elastic bands join, with the wall held flat, so that all the rows of atoms in one plane reverse together. A wall that moves row by row meets lower barriers. The learned potential PET-MAD proposed starts and steps. It relaxed 6 shaken copies of each single domain, 11 of each place of the wall and several starting paths for each band, and DFT tried the lowest. A copy of a single domain in which a row had reversed wasn't counted, though in a rich alloy one can be lower. The values in r²SCAN, PBEsol, LDA and HSE06 are single points on the main method's structures, stretched as each one's lattice of the pure host is, which tend to agree better than separate relaxations would. In a rich alloy the pure host's stretch leaves the other methods under stress. The DFT code's energies are on a shifted 2×2×1 k-mesh, at a cutoff of 540 eV (510 in HSE06). Its search for lower electronic states was on for each of those points, which were closed shells, without spin.", "numerical_checks": "One arrangement in a small cell is only a sample. Along one series of AlScN the wall's energy strayed from a smooth trend by up to about 20%. Barriers hold only for the cell that is named, since in AlN eight lone defects' effects on one changed by 100% of their mean size, on average, in a cell of twice the area.", "series": ["The 180° wall on (10-10), the zigzag inversion boundary IDB*, in GaN alloyed with Sc, in arrangement 2, changing the share of its Ga that is replaced", "The 180° wall on (10-10), the zigzag inversion boundary IDB*, in GaN with about 25% of its Ga replaced, in arrangement 2, changing the guests"], "lab_check": "No measured barrier or binding energy was found, nor any directly measured wall energy, so those are unchecked. The main method met five of six marks on walls' structure and gap, which were set beforehand. At GaN's (10-10) wall one domain's Ga layers lie 7.5 pm along c from the other's N layers, against a measured 8 ± 1 (7% less), and the wall expands by 4.7 pm, against 0 ± 4, which is the miss (1.7% of the planes' spacing; Labat et al., doi:10.1021/acsnano.5b03857). That plane is lower than (11-20), as is seen. The gap there is unchanged within 0.4%, where luminescence suggests a fall of 0.55% (arXiv:1607.04036). That met its mark only barely, so small changes of a gap shouldn't be trusted. In GaN with 31% Sc, the steps between facing columns are 2% larger for the metals, and 15% smaller for N, than those imaged in a film that its authors modelled at that share (arXiv:2312.08645).", "wall_energy_mJ_per_m2": {"r²SCAN+rVV10": 219, "r²SCAN": 206, "PBEsol": 200, "LDA": 216, "HSE06": 197}, "mean_barrier_of_the_three_steps_in_both_directions_mJ_per_m2": {"r²SCAN+rVV10": 368, "r²SCAN": 365, "PBEsol": 344, "LDA": 366, "HSE06": 367}, "agreement": "The methods agree on the sign of the wall's energy, and span 10% of the largest value. The methods agree on the sign of the mean barrier to one step of the wall, and span 7% of the largest value.", "frame": "The wall lies in the xy plane, with the domain A above it and B below, and a step moves it upwards, so that B grows. From the non-polar parent, A's cations are shifted against its anions towards +x, and B's towards −x, and at a 90° wall both towards +z as well. A row is a line of atoms along x.", "steps": [{"band": 1, "cations_in_the_rows_that_reverse": {"Sc": 3, "Ga": 9}, "barrier_upwards_and_downwards_eV": {"r²SCAN+rVV10": [2.241, 2.305], "r²SCAN": [2.241, 2.304], "PBEsol": [2.11, 2.161], "LDA": [2.199, 2.251], "HSE06": [2.259, 2.318]}}, {"band": 2, "cations_in_the_rows_that_reverse": {"Ga": 9, "Sc": 3}, "barrier_upwards_and_downwards_eV": {"r²SCAN+rVV10": [2.171, 2.24], "r²SCAN": [2.168, 2.231], "PBEsol": [2.038, 2.087], "LDA": [2.134, 2.188], "HSE06": [2.183, 2.242]}}, {"band": 3, "cations_in_the_rows_that_reverse": {"Sc": 3, "Ga": 9}, "barrier_upwards_and_downwards_eV": {"r²SCAN+rVV10": [2.533, 2.537], "r²SCAN": [2.517, 2.526], "PBEsol": [2.387, 2.384], "LDA": [2.509, 2.493], "HSE06": [2.515, 2.525]}}], "in_r²SCAN+rVV10": {"lattice_Å": {"a": 3.266, "c": 5.2}, "shift_between_the_domains_as_a_share_of_the_pure_host's": 0.955, "wall's_area_in_the_cell_Å2": 101.9, "pure_host's_wall_energy_mJ_per_m2": 343, "bonds_and_charges": {"about": "An ion's neighbours are the counter-ions within 1.27 times the mean of its three shortest bonds.", "in_a_single_domain": {"Ga": {"ions_by_number_of_neighbours": {"4": 81}, "shortest_mean_longest_bond_Å": [1.915, 1.957, 2.008], "least_and_most_Bader_charge": [1.63, 1.66]}, "N": {"least_and_most_Bader_charge": [-1.78, -1.65]}, "Sc": {"ions_by_number_of_neighbours": {"4": 27}, "shortest_mean_longest_bond_Å": [2.034, 2.072, 2.135], "least_and_most_Bader_charge": [1.88, 1.92]}}, "within_2.9_Å_of_the_walls": {"Ga": {"ions_by_number_of_neighbours": {"4": 36}, "shortest_mean_longest_bond_Å": [1.888, 1.954, 2.045], "least_and_most_Bader_charge": [1.62, 1.67]}, "N": {"least_and_most_Bader_charge": [-1.77, -1.65]}, "Sc": {"ions_by_number_of_neighbours": {"4": 12}, "shortest_mean_longest_bond_Å": [2.022, 2.072, 2.175], "least_and_most_Bader_charge": [1.88, 1.92]}}}}, "gap_on_the_k-mesh,_which_misses_Γ,_in_a_single_domain_and_with_the_walls_eV": {"r²SCAN+rVV10": [3.53, 3.43], "HSE06": [4.34, 4.23]}, "structure_in_r²SCAN+rVV10": {"about": "The atoms within 2.9 Å of the plane where the domains were joined, in Å.", "cell": [[10.4, 0.0, 0.0], [0.0, 9.799, 0.0], [0.015, 1.645, 25.545]], "atoms": ["Sc -0.276 6.459 -1.945", "N 2.823 6.541 -1.913", "Ga -0.353 0.026 -1.959", "N 2.856 0.022 -1.917", "Ga -0.369 3.288 -1.859", "N 2.914 3.257 -1.823", "Ga 4.818 6.554 -1.928", "N 8.063 6.444 -2.009", "Ga 4.839 -0.028 -1.834", "N 8.124 0.019 -2.040", "Ga 4.863 3.272 -1.896", "N 8.109 3.382 -1.818", "Ga 2.205 8.194 -1.055", "N 0.172 8.232 -1.004", "Ga 2.234 1.655 -1.002", "N 0.208 1.638 -1.026", "Ga 2.306 4.870 -0.967", "N 0.337 4.794 -0.907", "Sc 7.549 8.146 -1.003", "N 5.422 8.132 -0.957", "Sc 7.568 1.649 -0.928", "N 5.454 1.637 -0.986", "Ga 7.428 4.946 -0.990", "N 5.435 4.928 -1.074", "Ga 0.277 8.185 0.946", "N 2.243 8.190 0.856", "Ga 0.279 1.682 0.954", "N 2.240 1.750 0.929", "Ga 0.371 4.859 1.024", "N 2.415 4.851 0.971", "Ga 5.586 8.162 0.992", "N 7.588 8.162 1.085", "Ga 5.563 1.636 0.993", "N 7.547 1.655 1.155", "Sc 5.450 4.922 0.991", "N 7.567 4.946 0.980", "Sc 2.913 9.844 1.817", "N -0.281 9.829 1.809", "Ga 2.943 3.250 1.894", "N -0.291 3.278 1.943", "Sc 2.868 6.585 1.938", "N -0.232 6.515 1.904", "Ga 8.160 9.793 1.954", "N 4.967 9.794 1.760", "Ga 8.147 3.334 1.926", "N 4.883 3.171 1.938", "Ga 8.175 6.528 1.948", "N 4.940 6.655 2.003"]}, "run_times": ["r²SCAN+rVV10 relaxation of the unit cell, with starts or steps proposed by the learned potential PET-MAD, and its Berry phases (4 atoms): 25 s on 8 vCPUs (AMD EPYC).", "r²SCAN+rVV10 relaxations and elastic bands of a clean wall in the DFT code, with starts or steps proposed by the learned potential PET-MAD (36 atoms): 317 s on 8 vCPUs (AMD EPYC).", "r²SCAN+rVV10 single points, with a search for lower electronic states (36 atoms): 57 s on 8 vCPUs (AMD EPYC).", "r²SCAN+rVV10 relaxations of the alloy's two single domains, in the DFT code, with starts or steps proposed by the learned potential PET-MAD (216 atoms): 784 s on 16 vCPUs (Intel Xeon).", "r²SCAN+rVV10 relaxations of the alloy with the wall at one place, in the DFT code, with starts or steps proposed by the learned potential PET-MAD, 5 runs (216 atoms): 275 to 419 s each on 16 vCPUs (AMD EPYC).", "r²SCAN+rVV10 elastic bands of one step of the wall, in the DFT code, with starts or steps proposed by the learned potential PET-MAD, 3 runs (216 atoms): 2,267 to 5,957 s each on 16 vCPUs (AMD EPYC).", "r²SCAN+rVV10 single points, with a search for lower electronic states (216 atoms): 2,500 s on 16 vCPUs (AMD EPYC).", "r²SCAN relaxation of the unit cell, with starts or steps proposed by the learned potential PET-MAD, and its Berry phases (4 atoms): 25 s on 8 vCPUs (AMD EPYC).", "r²SCAN single points, with a search for lower electronic states (216 atoms): 2,777 s on 16 vCPUs (AMD EPYC).", "PBEsol relaxation of the unit cell, with starts or steps proposed by the learned potential PET-MAD, and its Berry phases (4 atoms): 22 s on 8 vCPUs (AMD EPYC).", "PBEsol single points, with a search for lower electronic states (216 atoms): 768 s on 16 vCPUs (AMD EPYC).", "LDA relaxation of the unit cell, with starts or steps proposed by the learned potential PET-MAD, and its Berry phases (4 atoms): 28 s on 8 vCPUs (AMD EPYC).", "LDA single points, with a search for lower electronic states (216 atoms): 687 s on 16 vCPUs (AMD EPYC).", "HSE06 relaxation of the unit cell, with starts or steps proposed by the learned potential PET-MAD (4 atoms): 28 s on 8 vCPUs (AMD EPYC).", "HSE06 single points, with a search for lower electronic states (216 atoms): 234 s on one H200."]}